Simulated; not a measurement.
{"formula": "Na2LaNpO6", "space_group": "P2_1/c", "property": "refractive index and optical absorption", "method": {"name": "r²SCAN by independent particles, moved to HSE06's gap, without excitons, local fields, phonons or spin–orbit coupling", "program": "dft", "known_error": "In our tests on 54 crystals with direct gaps over 1.2 eV, it missed the refractive index measured below the gap by 3% on average, while Abbe numbers were about a quarter too high, and absorption near the edge was often only half the measured."}, "notes": ["The onsets share the error of HSE06's gap. In our three tests on gaps that end in an empty f level, HSE06 without spin–orbit coupling lay 0 to 1.1 eV above the measured optical gap.", "The remaining notes are on the crystal's structure and ground state.", "Where empty 5f levels set the gap, that in r²SCAN can be far narrower than a hybrid functional's, and we haven't tested it against measurement.", "With spin–orbit coupling a gap in r²SCAN is usually too narrow, so it needn't be nearer the real one than the gap without."], "caution": "Some of these results are doubtful; see the notes after them.", "values": {"refractive_index_at_long_wavelengths": 2.03, "electronic_permittivity": 4.13, "refractive_index_at_589_nm": 2.1, "refractive_index_at_589_nm_by_polarisation": {"at 19° from a": 2.1, "at 54° from c": 2.1, "along b": 2.11}, "birefringence_at_long_wavelengths": 0.01, "birefringence_at_589_nm": 0.011, "abbe_number": 19, "onset_of_direct_absorption_at_1_per_μm_eV": 4.08, "onset_above_band_gap_eV": 0.94, "onset_of_direct_absorption_at_10_per_μm_eV": 4.21, "direct_absorption_at_589_nm_per_μm": 0, "efficiency_of_an_ideal_solar_cell_0.5_μm_thick_by_direct_absorption_percent": 1.5}, "structure": {"cell": {"a": 5.788, "b": 6.012, "c": 10.167, "beta": 124.61}, "sites": [["Na", "4e", 0.2359, 0.0416, 0.7411], ["La", "2a", 0, 0, 0], ["Np", "2d", 0.5, 0, 0.5], ["O", "4e", 0.1615, 0.1682, 0.4518], ["O", "4e", 0.2674, 0.7195, 0.4289], ["O", "4e", 0.3853, 0.0621, 0.2744]], "relaxed_in": "r²SCAN", "starting_structure": "a calculated one from the Alexandria database"}, "ground_state": {"method": "r²SCAN", "program": "dft", "energy_above_hull_meV_per_atom": 53, "magnetic_order": "none"}, "notes_on_the_results": {"notes": ["Every transition is moved up by 1.74 eV, which makes the least direct gap 3.15 eV, as in HSE06. That is also its band gap, to within 0.02 eV.", "The transition across r²SCAN's least direct gap, at Γ, is forbidden or nearly so: its Kane energy 2|p|²/m is under 0.01 eV. No transition at that point up to 3.0 eV higher has a mean Kane energy of 1 eV.", "Direct absorption that is under 1 per μm, but can still matter in a thick piece, begins at the least direct gap of 3.15 eV.", "Some polarisation reaches 1 per μm at 3.20 eV, but from 3.90 to 4.06 eV none does, and only at 4.13 eV do they all. The first polarisation lies at 20° from c and the last at 8° from a, 27° apart. In between, the strongest absorption falls back to 0.52 per μm, at 4.04 eV.", "Up to 10 eV, the mean ε₂, smoothed by 0.1 eV, has peaks of 5.6 at 4.7 eV, 3.3 at 6.2 eV, 7.0 at 7.3 eV and 5.3 at 8.6 eV.", "Sunlight (AM1.5G) offers 1.2 mA/cm² above the band gap of 3.14 eV, of which a film 500 nm thick on a mirror, with no reflection at its front, absorbs 0.6. With only the radiative loss of a perfect absorber with that gap, a film's efficiency would be 1.5%. That is as uncertain as the absorption near the edge.", "The shift exceeds the gap that it corrects, so the strength of the absorption near the edge is uncertain. With an empty 5f shell, the real absorption can begin far under HSE06's gap. UO₃'s begins about 1 eV under it (Wei et al., Chem. Sci. 16, 6744, 2025), and uranyl salts absorb from 2.5 eV (Skrodzki et al., Sci. Rep. 8, 11629, 2018), though our HSE06 gives UO₂F₂ a gap of 5.0 eV. If p, d or f levels of Np form a band edge, spin–orbit coupling mixes them, which can brighten a weak or forbidden transition, though not one that parity forbids, and can shrink the spread between polarisations. r²SCAN misplaces the f levels of La and Np, so the transitions from or to them are unreliable.", "Spin–orbit coupling, which is left out, narrows the least direct gap by 0.41 eV, and may move the onsets by as much. The Abbe number would be lower, with the edge so near to blue light. A solar cell's efficiency could be far from this one.", "A weaker band lies below the main absorption, and the onset at 1 per μm may be either's."]}, "run_times": {"this_property": ["HSE06 single point with band energies (20 atoms, 60 k-points, bands at 7 k-points): 5.5 min on 16 vCPUs (Intel Xeon).", "r²SCAN single point with independent-particle optics, 2 runs (20 atoms, 60 k-points): 42 s (1 k-point for the optics, 75 empty bands) and 15 min (110 empty bands, k·p interpolation between the k-points) on 4 vCPUs (Intel Xeon).", "Together these used 2.5 vCPU-hours."]}}